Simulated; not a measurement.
{"formula": "KZnMnCl5", "space_group": "C2/c", "property": "orbital make-up of the electronic states", "method": {"name": "r²SCAN+U+rVV10 (U = 1.7 eV on Mn), with Löwdin's projections of the states", "program": "our DFT code", "known_error": "In our tests on eleven compounds of Cr to Ni, VASP's U, which acts on other orbitals than our DFT code's, gave the d states 1 to 9 points more of the valence edge, in one made the lowest empty state another band's, and moved the d states' centre up by up to 0.4 eV and the anion's p down by up to 0.6 in the five where those were compared, while another choice of orbitals often changes a share by 10 to 60% of itself."}, "notes": ["Our DFT code projects the states on free atoms' orbitals, made orthogonal by Löwdin's method, and our own script averages over energy, so counts and shares are approximate.", "A shell's centre is the mean energy of the middle 80% of its filled states, over all its element's atoms, and its marks are the means around their 10% and 90% points. Its count includes its share of the bonds, so a formally empty shell has one too.", "In our tests against measurement (in arXiv:1505.05245 and arXiv:2007.11150), r²SCAN put the d states of Zn and Cd 1.6 to 3.2 eV too high.", "Energies are from the valence-band top, and states are counted down to −12 eV, or −17 for K 3p, Zn 3d and Cl 3p. A shell may have gaps between its marks, so its centre is a mean and needn't be a level. Weight in a distant band can pull a mark far out, and the centre too.", "The U lowers the filled states of the shell that it acts on and raises the empty ones, so these figures depend on its size.", "The shares of the highest filled and the lowest empty state are means over any states that are degenerate with them. Those within 0.3 eV can differ, since a flatter band nearby can outweigh that state.", "The remaining notes are on the crystal's structure and ground state.", "In our tests on five chlorides and bromides, the gap in r²SCAN with a U was up to 1.5 eV too narrow.", "r²SCAN+U+rVV10 can choose the wrong magnetic order, or give one to a crystal that really has none."], "caution": "Some of these results are doubtful; see the notes after them.", "values": {"filled_shells": {"K 3p": {"electrons_per_atom": 6.0, "centre_eV": -11.81, "lower_mark_eV": -11.9, "upper_mark_eV": -11.8}, "Zn 3d": {"electrons_per_atom": 10.0, "centre_eV": -5.61, "lower_mark_eV": -5.8, "upper_mark_eV": -4.1}, "Mn 3d": {"electrons_per_atom": 5.2, "centre_eV": -2.64, "lower_mark_eV": -3.9, "upper_mark_eV": -0.6}, "Cl 3p": {"electrons_per_atom": 5.7, "centre_eV": -2.13, "lower_mark_eV": -4.2, "upper_mark_eV": -1.0}}, "shares_within_0.3_eV_of_the_valence_band_top_percent": {"Cl 3p": 61, "Mn 3d": 36, "Zn 3d": 1, "the rest": 3}, "shares_within_0.3_eV_of_the_conduction_band_bottom_percent": {"Mn 3d": 40, "Cl 3p": 7, "the rest": 53}, "shares_of_the_highest_filled_state_percent": {"Cl 3p": 62, "Mn 3d": 34, "Zn 3d": 1, "the rest": 2}, "shares_of_the_lowest_empty_state_percent": {"Mn 3d": 18, "Cl 3p": 6, "the rest": 76}}, "structure": {"cell": {"a": 8.501, "b": 11.373, "c": 9.056, "beta": 112.07}, "sites": [["K", "4e", 0, 0.3467, 0.25], ["Zn", "4e", 0, 0.6856, 0.25], ["Mn", "4a", 0, 0, 0], ["Cl", "4e", 0, 0.0771, 0.25], ["Cl", "8f", 0.1182, 0.2043, 0.6118], ["Cl", "8f", 0.1871, 0.4296, 0.9428]], "relaxed_in": "r²SCAN+U+rVV10 (U = 1.7 eV on Mn)", "starting_structure": "a calculated one from the Alexandria database"}, "ground_state": {"method": "r²SCAN+U+rVV10", "program": "our DFT code", "energy_above_hull_meV_per_atom": 9, "magnetic_order": "antiferromagnetic"}, "notes_on_the_results": {"notes": ["The highest energy at which K 3p holds most of the states is −11.76 eV, and the next band begins 5.95 eV above that.", "The rest of the states lies in shells that aren't named, such as most elements' outer s, or in no orbital, as between the atoms. At the conduction-band bottom it is so large that the named shells are a poor description. Most metals' empty p shells aren't projected on, so their neighbours' counts and shares take in part of that weight."]}, "run_times": {"this_property": ["Our DFT code, r²SCAN+U+rVV10 single point with density of states (32 atoms, 36 k-points, 245-point k-mesh for the density of states, spin-polarised): 3.5 min on 16 vCPUs (Intel Xeon)."]}}